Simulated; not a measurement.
{"formula": "Y3Mg3CuAuAl", "space_group": "P-6", "property": "Mössbauer parameters", "of": {"nucleus": "197Au"}, "method": {"name": "r²SCAN", "program": "dft", "known_error": "Those of linear gold(I) were 11 to 38% too small, and those of square-planar gold(III) up to 1.9 mm/s off, most of all where the measured one is near zero."}, "notes": ["Spin–orbit coupling is left out, which can move the gradients at and beside Au. In our tests it moved some heavy elements' by next to nothing, and Bi's in Bi₂Se₃ by over half.", "The line was fitted to shifts from −1.47 to +2.45 mm/s, so one outside that range may be further off."], "structure": {"cell": {"a": 7.685, "c": 3.981}, "sites": [["Y", "3j", 0.0123, 0.4144, 0], ["Mg", "3k", 0.2431, 0.2386, 0.5], ["Cu", "1a", 0, 0, 0], ["Au", "1d", "1/3", "2/3", 0.5], ["Al", "1f", "2/3", "1/3", 0.5]], "relaxed_in": "r²SCAN", "starting_structure": "a calculated one from the Open Quantum Materials Database"}, "values": {"sites": {"Au": {"isomer_shift_mm_per_s": null, "quadrupole_splitting_mm_per_s": 2.37, "Vzz_1e21_V_per_m2": 22.4, "asymmetry": 0, "Vzz_axis": "along c"}}}, "ground_state": {"method": "r²SCAN", "program": "dft", "energy_above_hull_meV_per_atom": 9, "magnetic_order": "none"}, "notes_on_the_results": {"notes": ["The parameters are for atoms at rest. Velocities are for the γ ray of 77.3 keV. The splitting has the sign of eQVzz, for the ground level's tabulated quadrupole moment Q of +547 mb (Stone, IAEA, INDC(NDS)-0833, 2021).", "At Au the isomer shift comes out as +6.73 mm/s.", "By Löwdin's projections in the DFT code, Au's d orbitals hold 9.58 electrons, and dxy + dx²−y² − (dxz + dyz)/2 − dz² is +0.02, with z along the axis of Vzz. These counts move charge from anions to cations, so they compare only between sites with like neighbours, and to about 0.03 electron. A positive imbalance makes Vzz more positive, but uneven p orbitals, which aren't counted, often outweigh it.", "The isomer shift is against a source in Pt, from the density at the nucleus by a straight line that is fitted to the measured shifts of 12 sites. It misses those by nearly a fifth of their range, so the shift isn't given as a value."]}, "run_times": {"this_property": ["r²SCAN single point with electric field gradients (9 atoms, 2,541 k-points): 3.1 min on 4 vCPUs (Intel Xeon).", "r²SCAN single point with electric field gradients on a coarser k-mesh as a check (9 atoms, 1,200 k-points): 1.9 min on 4 vCPUs (Intel Xeon).", "r²SCAN single point (9 atoms, 588 k-points): 32 s on 4 vCPUs (AMD EPYC).", "Together these used 22 vCPU-minutes."]}}